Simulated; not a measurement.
{"formula": "Y6P2Te3S", "space_group": "C2/m", "property": "orbital make-up of the electronic states", "method": {"name": "r²SCAN+rVV10, with Löwdin's projections of the states", "program": "our DFT code", "known_error": "In our tests on 61 crystals, our DFT code and VASP agreed within 0.05 eV on a centre and 1 point on a share nine times in ten, but another choice of orbitals often changes a share by 10 to 60% of itself, and typically moves a centre by 0.1 eV, or by 0.3 for an early metal's d and 0.7 for a metal's p."}, "notes": ["Our DFT code projects the states on free atoms' orbitals, made orthogonal by Löwdin's method, and our own script averages over energy, so counts and shares are approximate.", "A shell's centre is the mean energy of the middle 80% of its filled states, over all its element's atoms, and its marks are the means around their 10% and 90% points. Its count includes its share of the bonds, so a formally empty shell has one too.", "Energies are from the Fermi level, and states are counted down to −17 eV. A shell may have gaps between its marks, so its centre is a mean and needn't be a level. Weight in a distant band can pull a mark far out, and the centre too.", "Densities of states are of both spins, and are converged to about 5%, except beside narrow peaks and in dips. Those at the Fermi level are averaged over about 0.1 eV, so beside a steep edge they take in its tail.", "The rest of the states lies in shells that aren't named, such as most elements' outer s, or in no orbital, as between the atoms. Most metals' empty p shells aren't projected on, so their neighbours' counts and shares take in part of that weight.", "The d shell of Y is wide enough to take in part of the neighbours' states, so its weight in the filled states and at the Fermi level can be too high.", "These states are calculated without spin–orbit coupling, which would split Te 5p."], "structure": {"cell": {"a": 18.321, "b": 4.094, "c": 8.439, "beta": 105.83}, "sites": [["Y", "4i", 0.1589, 0, 0.608], ["Y", "4i", 0.1758, 0, 0.0608], ["Y", "4i", 0.4895, 0, 0.2711], ["P", "4i", 0.3334, 0, 0.1676], ["Te", "2a", 0, 0, 0], ["Te", "4i", 0.3345, 0, 0.6661], ["S", "2c", 0, 0, 0.5]], "relaxed_in": "r²SCAN+rVV10", "starting_structure": "a calculated one from the Alexandria database"}, "values": {"filled_shells": {"Y 4d": {"electrons_per_atom": 2.1, "centre_eV": null, "lower_mark_eV": null, "upper_mark_eV": -0.4}, "P 3p": {"electrons_per_atom": 3.9, "centre_eV": -3.46, "lower_mark_eV": -4.7, "upper_mark_eV": -2.8}, "Te 5s": {"electrons_per_atom": 1.6, "centre_eV": -12.39, "lower_mark_eV": -12.8, "upper_mark_eV": -11.8}, "Te 5p": {"electrons_per_atom": 4.6, "centre_eV": -3.99, "lower_mark_eV": -5.4, "upper_mark_eV": -2.6}, "S 3p": {"electrons_per_atom": 4.6, "centre_eV": -5.47, "lower_mark_eV": -6.1, "upper_mark_eV": -4.3}}, "states_at_the_fermi_level_per_eV_per_atom": 0.37, "mean_states_per_eV_per_atom_in_ranges_from_the_fermi_level": {"−1.5 to 0 eV": 0.22, "−0.3 to 0 eV": 0.35, "0 to 0.3 eV": 0.35, "0 to 1.5 eV": 0.49}, "shares_at_the_fermi_level_percent": {"Y 4d": 83, "Te 5p": 6, "P 3p": 3, "S 3p": 1, "the rest": 7}, "states_at_the_fermi_level_per_eV_per_atom_of_its_element": {"Y 4d": 0.61, "P 3p": 0.069, "Te 5s": 0.005, "Te 5p": 0.087, "S 3p": 0.043}}, "ground_state": {"method": "r²SCAN+rVV10", "program": "our DFT code", "energy_above_hull_meV_per_atom": 18, "magnetic_order": "none"}, "notes_on_the_results": {"notes": ["Part of Y 4d lies far down, among the s bands, which pull its lower mark down to −9.4 eV, and can pull its centre too, which comes out at −3.48 eV, so neither is given as a value.", "Within 1.5 eV of the Fermi level the density of states, per eV and atom and averaged over about 0.1 eV, is highest (0.77) at the upper end of that range. Within 1.5 eV of the Fermi level it is lowest (0.016) at the lower end of that range."]}, "run_times": {"this_property": ["Our DFT code, r²SCAN+rVV10 single point with density of states (12 atoms, 405 k-points, 2,312-point k-mesh for the density of states): 95 s on 16 vCPUs (AMD EPYC)."]}}